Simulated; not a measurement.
{"formula": "MnSe", "space_group": "F-43m", "property": "surface energy and band edges", "of": {"face": "(1 1 0)", "termination": "MnSe, with MnSe at 2.06 Å beneath it as cut"}, "method": {"name": "r²SCAN on a slab, with HSE06 for the band edges that are marked so", "program": "dft", "known_error": "Magnets with a gap are untested, and on ten faces of other crystals ionisation energies were on average 0.8 eV too low in r²SCAN and 0.4 eV off in HSE06, and up to 1.7 and 1.1 too low."}, "notes": ["The slab was started in the crystal's magnetic order, and no other was tried at the face.", "The band edges are the crystal's own, and leave out the face's states in the gap.", "The moments are sizes, for each element's outermost atoms, however deep those lie. Each is within a sphere whose radius is about 0.4 of its atom's shortest bond, so a change in that bond at the face changes the value by that alone.", "The cut breaks 8.3 Mn–Se (2.53 Å) bonds per nm², for the two new faces together.", "The slab's atoms weren't shaken in DFT, so any distortion that orders the orbitals at the face may have been missed. In our tests with a U on six faces whose ions have a choice of orbitals, shaking lowered two surface energies, by 12 and 23%.", "The slab is bare and stoichiometric. A learned potential (PET-OMat) chose its cut and starting positions, from which r²SCAN relaxed it, with its middle held. A reconstruction may have been missed.", "The remaining notes are on the crystal's structure and ground state.", "r²SCAN can choose the wrong magnetic order, or give one to a crystal that really has none."], "caution": "The crystal's structure or ground state is in some doubt; see the notes after the results.", "values": {"surface_energy_J_per_m2": 0.52, "ionisation_energy_eV": 6.09, "electron_affinity_eV": 3.89, "ionisation_energy_hse06_eV": 6.69, "electron_affinity_hse06_eV": 3.43, "gap_at_face_eV": 1.98, "filled_surface_states_above_valence_top_eV": 0.21, "tensile_surface_stress_averaged_over_directions_N_per_m": 0.2, "outer_atoms_move_out_from_slab_middle_A": {"Mn": -0.55, "Se": 0.15}, "moment_within_spheres_of_topmost_atoms_μB": {"Mn": 4.21}, "their_moment_within_spheres_in_the_crystal_μB": {"Mn": 4.25}}, "structure": {"cell": {"a": 5.841}, "sites": [["Mn", "4a", 0, 0, 0], ["Se", "4c", 0.25, 0.25, 0.25]], "relaxed_in": "r²SCAN", "starting_structure": "a measured one from the Crystallography Open Database", "slab": {"atoms": 40, "thickness_A": 20.6, "surface_cell": {"a": 7.17, "b": 7.17, "gamma": 70.2}}}, "ground_state": {"method": "r²SCAN", "program": "dft", "energy_above_hull_meV_per_atom": 0, "magnetic_order": "antiferromagnetic"}, "notes_on_the_results": {"notes": ["The remaining notes are on the crystal's structure and ground state.", "In its magnetic order, a distortion strains the crystal by up to 0.4%, which is averaged out in the structure that is given.", "Without a U, the gap in r²SCAN of a compound with moments on an open d shell can be several times too narrow."]}, "run_times": {"this_property": ["The learned potential PET-OMat, first guess at the structure, which DFT may not use (8 atoms): 10 s on 4 vCPUs (AMD EPYC).", "The learned potential PET-OMat, screening and relaxations of candidate slabs, 4 runs (at most 96 atoms): from 35 s (1 face) to 2.0 min (7 faces) on 16 vCPUs, summing to 4.7 min.", "r²SCAN relaxation in a fixed cell, 4 runs (9 k-points, spin-polarised, cell with vacuum): from 21 s (24 atoms, 4 steps) to 40 s (32 atoms, 4 steps) on 16 vCPUs (AMD EPYC), summing to 2.1 min.", "r²SCAN single point, 14 runs (spin-polarised): from 11 s (8 atoms, 108 k-points) to 13 min (96 atoms, 21 k-points, cell with vacuum) on 16 vCPUs (AMD EPYC), summing to 39 min.", "r²SCAN single point, 4 runs (spin-polarised): from 16 s (8 atoms, 54 k-points) to 24 s (24 atoms, 4 k-points, cell with vacuum) on 4 vCPUs (AMD EPYC), summing to 83 s.", "r²SCAN single point with band energies, 2 runs (spin-polarised, cell with vacuum): 68 s (40 atoms, 9 k-points, bands at 20 k-points) and 2.0 min (32 atoms, 16 k-points, bands at 38 k-points) on 16 vCPUs (AMD EPYC).", "r²SCAN single point with band energies (8 atoms, 32 k-points, bands at 1 k-point, spin-polarised): 8 s on 4 vCPUs (AMD EPYC).", "HSE06 single point with band energies (8 atoms, 32 k-points, bands at 3 k-points, spin-polarised): 40 s on 16 vCPUs (AMD EPYC).", "HSE06 single point, 2 runs (24 atoms, spin-polarised, cell with vacuum): 56 s (4 k-points) and 90 s (9 k-points) on 16 vCPUs (AMD EPYC).", "Together these used 14 vCPU-hours.", "These runs were for 5 cuts of its faces together."]}}